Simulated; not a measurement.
{"film": "amorphous In–Zn oxide (In:Zn = 1:2)", "defect": "an oxygen vacancy", "method": "Plane-wave PAW DFT in VASP 6.6.1, with the potentials In_d, Ga_d_GW, Zn, O and H, at 450 eV, in a periodic amorphous cell of about 72 metal atoms, made self-consistent at the one k-point (¼, ¼, ¼). Each run begins with a rough one in PBEsol, which in a charged cell gives a BRMIX warning, as it starts from neutral atoms. Every run is a single point at a structure that r²SCAN relaxed in our DFT code, in a cell that a learned potential had quenched. A defect's structure is a minimum from a search about one site. It needn't be the lowest there, nor its charge the stable one. The cell has one defect for about 100 O, and a uniform background cancels any charge. Its O are matched to the perfect film's by the least movement, which also names any vacant site, and a distance from the defect is from the nearest of that site and its H. r²SCAN and LAK are meta-GGAs, and HSE06 is a screened hybrid. A shift is a core electron's binding energy, as XPS sees it, less its element's mean in the perfect cell. An initial-state shift has no hole, and is that of the depth of r²SCAN's 1s level, for the metals too. A shift with the hole comes from the cost in total energy of taking an electron from one atom's O 1s, In 3d, Ga 2p or Zn 2p shell and out of the cell, while the valence electrons relax, without spin, and the atoms and the other core electrons are held. That cost less the 1s level's depth is set against its mean over eight O, or two atoms of that metal, drawn at random from the perfect cell, and the difference is added to the initial-state shift. A defect's cell is aligned with the perfect one on the levels of the half of the atoms that lie furthest from the defect. The atoms described are any hydroxyl's O, the nearest metal to any H on metal and, where electrons are trapped, the nearby metal or pair of metals whose spheres gain most s electrons in r²SCAN. Beside an H, those must also match the metals that hold the electrons in our DFT code. If that leaves no O or no metal, the most changed one is added, which is that within 4 Å whose 1s level the defect moves most, up or down. In, Ga and Zn count as bonded to O within 2.65, 2.35 and 2.5 Å, and to H within 2.45, 2.2 and 2.25, and H to O within 1.3.", "film's_making": "The film is modelled by 7 cubic, periodic and stoichiometric cells of 156 atoms, with no surface and no hydrogen of their own. A learned potential cooled each from a melt, at 10 K/ps from 1,900 to 700 K, at no pressure. 1 more of this film's cells was dropped for beginning to crystallise. r²SCAN relaxed the cells to zero pressure, though a cube keeps a shear stress of about 1 GPa, and aged them: it put a vacancy (neutral, and +2) or a proton at each O, or a hydride beside each metal atom, relaxed, undid that and relaxed again, and kept any form that was over 0.04 eV lower with no O–O or metal–metal bond. A wider search can still find lower ones. A sputtered or ALD film isn't made so, and its structure may differ.", "known_errors": "An initial-state shift can have the wrong sign beside a defect: in our first 450 or so defects, r²SCAN's hole added 0.4 to 1.0 eV at a hydroxyl, and took 0.3 to 1.0 eV from a metal with trapped electrons, 0.2 ± 0.1 from a hydride's metal and 0.1 ± 0.2 from an O beside a vacancy. Beside a charged defect that was alone, with no free carriers, the shifts would be roughly 0.2 eV higher for each positive charge and lower for each negative one, which can be 100% of them, and that isn't added. The few drawn atoms leave the zero of the shifts with a hole unsure by about 0.04 eV, or 8% of a shift of 0.5 eV. In five defects' cells, a cutoff of 600 eV or four k-points moved r²SCAN's shifts by at most 0.01 eV, or 2% of their mean size. Between gases, such shifts were within about 5% of those of PySCF with all electrons, though each metal had only two or three gases. No larger cell was tried, and no second code has repeated a film.", "lab_check": "Against hydroxyls' measured O 1s shifts in eight crystalline hydroxides and oxyhydroxides, r²SCAN's were 14% (0.16 eV) off on average, mostly too small, which passes our bar of 25%. LAK's and HSE06's were 12% off. In amorphous InGaZnO₄, ZnGa₂O₄ and ZnAl₂O₄, seven separations of O 1s from a metal's line, less the same in that metal's own oxide, were 92% (0.23 eV) off in r²SCAN, which misses that bar, though the sources themselves scatter by 0.1 to 0.3 eV. The shifts of metal–metal bonds in GaSe and InSe had the right sign and were 33% too small, but are too few for a test. No shift at a vacancy or a hydride was checked.", "series": "XPS shifts: oxygen vacancies in amorphous In–Zn oxide (In:Zn = 1:2)", "cell": {"name": "cell 3, site 138", "atoms_with_no_defect": "In24 Zn48 O84", "side_Å": 12.44, "film's_density_g/cm³": 6.17}, "charge": "0", "metals_about_the_vacant_site_in_the_perfect_film": "In2Zn2", "atoms_within_4_Å_of_the_defect_or_described_below,_by_their_numbers_in_this_cell,_xyz_in_Å": "the vacant site: 0.00 0.00 0.00; In 2: 0.11 1.49 -0.82; Zn 35: 0.79 -0.92 -1.71; Zn 61: 1.93 0.71 1.31; In 23: -2.33 -0.84 0.81; O 96: -0.28 2.69 1.01; O 150: 1.47 -2.45 -0.69; O 74: -2.38 -1.43 -1.15; O 125: 2.38 1.83 -0.33; O 110: -1.75 1.65 -1.96; O 101: 1.24 -0.70 2.85; Zn 47: -1.68 1.83 2.04; Zn 42: -0.11 -3.21 0.25; Zn 63: -1.80 -0.27 -2.66; O 78: -1.34 -2.51 1.61; O 76: -1.84 0.06 2.72; O 81: 3.29 -0.63 0.84; O 95: -3.19 1.15 0.70; O 131: -0.23 -1.21 -3.35; O 84: 2.64 -0.49 -2.37; O 130: 0.79 2.28 -2.77; Zn 27: 3.29 -1.67 -0.82; In 11: -0.63 -1.55 3.51; Zn 58: -3.51 1.26 -1.24", "about_this_form": ["In r²SCAN this form's highest filled level lies over the conduction edge or within 0.3 eV of it, so in a larger cell the band may take its electrons."], "atoms": [{"line": "O 1s of atom 101", "is": "the most changed O within 4 Å", "neighbours_(and_how_many_O_each_metal_has)": "Zn at 1.97 Å (4 O), Zn at 2.01 Å (4 O), In at 2.15 Å (6 O), Zn at 2.20 Å (4 O)", "from_the_defect_Å": 3.18, "in_the_perfect_film": "Zn at 1.97 Å (4 O), Zn at 2.00 Å (4 O), In at 2.12 Å (6 O), Zn at 2.19 Å (5 O)", "moved_from_there_Å": 0.16, "initial-state_shift_in_r²SCAN_eV": 0.1, "of_which_the_change_from_the_perfect_film_eV": 0.22, "shift_with_the_hole_eV": {"r²SCAN": -0.06, "LAK": -0.06, "HSE06": -0.07}}, {"line": "In 3d of atom 2", "is": "a metal with a share of the trapped electrons", "neighbours": "O at 2.18, 2.21, 2.22 and 2.35 Å; nearest metal Zn at 2.65 Å", "from_the_defect_Å": 1.7, "in_the_perfect_film": "O at 2.11, 2.14, 2.14, 2.17 and 2.17 Å; nearest metal Zn at 3.00 Å", "moved_from_there_Å": 0.47, "s_electrons_gained_in_r²SCAN": 0.14, "initial-state_shift_in_r²SCAN_eV": 0.31, "of_which_the_change_from_the_perfect_film_eV": 0.17, "shift_with_the_hole_eV": {"r²SCAN": -0.32, "LAK": -0.35, "HSE06": -0.36}}, {"line": "Zn 2p of atom 35", "is": "a metal with a share of the trapped electrons", "neighbours": "O at 1.95, 1.96 and 2.01 Å; nearest metal In at 2.65 Å", "from_the_defect_Å": 2.09, "in_the_perfect_film": "O at 1.95, 1.98, 2.02 and 2.03 Å; nearest metal Zn at 2.78 Å", "moved_from_there_Å": 0.14, "s_electrons_gained_in_r²SCAN": 0.05, "initial-state_shift_in_r²SCAN_eV": 0.51, "of_which_the_change_from_the_perfect_film_eV": 0.49, "shift_with_the_hole_eV": {"r²SCAN": -0.17, "LAK": -0.28, "HSE06": -0.22}}], "other_atoms_within_4_Å": {"columns": "the atom (and its neighbours), its distance from the defect in Å, its initial-state shift in r²SCAN, and the change in that from the perfect film, in eV", "rows": ["Zn 61 (4 O, was 5 O) 2.44 0.40 0.58", "In 23 (5 O, was 6 O) 2.61 -0.12 0.23", "O 96 (In2Zn2) 2.88 0.66 0.08", "O 150 (Zn4) 2.94 -0.01 0.19", "O 74 (InZn2) 3.01 -0.12 0.18", "O 125 (In2Zn2) 3.02 -0.15 0.02", "O 110 (In2Zn2) 3.10 -0.18 -0.16", "Zn 47 (4 O) 3.22 0.41 0.11", "Zn 42 (4 O) 3.22 0.18 -0.01", "Zn 63 (5 O) 3.22 0.09 0.07", "O 78 (In2Zn, was In3Zn) 3.26 -0.09 0.07", "O 76 (In2Zn2) 3.29 0.00 0.14", "O 81 (Zn4) 3.46 -0.15 0.03", "O 95 (In2Zn2) 3.46 0.28 0.14", "O 131 (InZn3) 3.56 -0.17 0.05", "O 84 (InZn3) 3.58 0.01 -0.01", "O 130 (In3Zn) 3.67 -0.17 -0.16", "Zn 27 (4 O) 3.78 0.10 0.02", "In 11 (6 O) 3.89 0.07 0.09", "Zn 58 (4 O) 3.93 -0.12 -0.03"]}, "initial-state_shifts_in_r²SCAN_of_the_cell's_83_O": {"mean_change_from_the_perfect_film_of_the_13_within_4_Å_eV": 0.06, "greatest_eV": {"here": 0.66, "at_the_same_sites_in_the_perfect_film": 0.63}, "number_over_+0.8_eV": {"here": 0, "at_the_same_sites_in_the_perfect_film": 0}}, "mean_seconds_for_one_hole_on_16_vCPUs,_with_the_last_two_starting_from_r²SCAN's_orbitals": {"the start in PBEsol": 206, "r²SCAN": 396, "LAK": 371, "HSE06": 1790}, "run_times": ["r²SCAN ground state, with core levels and field gradients, in VASP, 2 runs (155 to 156 atoms): 564 to 632 s each on 16 vCPUs (AMD EPYC).", "single points with a core hole in r²SCAN, then LAK, then HSE06, in VASP, 3 runs (155 atoms): 2,115 to 3,263 s each on 16 vCPUs (AMD EPYC, Intel Xeon).", "LAK ground state, with core levels and field gradients, in VASP (155 atoms): 955 s on 16 vCPUs (AMD EPYC).", "HSE06 ground state, with core levels and field gradients, in VASP (155 atoms): 1,937 s on 16 vCPUs (Intel Xeon)."]}